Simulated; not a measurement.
{"series": "Capture at the levels of Ti_Si in β-Si₃N₄", "what_changes": "the charge", "about": "These values are gathered from the members' own records, and the series may have further members that aren't given here. A pair of members is compared in the methods that have both. The methods disagree on it if two put it in opposite orders, each by more than any stated margin, and it's otherwise too close to tell if one is within that margin. Signs are counted likewise. A percentage is null where the mean size is within the margin. Agreement between methods doesn't show that they're right.", "quantities": [{"quantity": "the level above the valence band, in eV", "methods_and_checks": ["DFT, in supercells of 120 to 224 sites, with the screened hybrid HSE06, r²SCAN with 1/ε∞ of exact exchange (DD-r²SCAN), the middle-range hybrid HISS and plain r²SCAN. Each has its own band edges and its own curves, along the line between the two charges' minima. A small v is a vacancy. HSE06's levels passed their lab check, missing 55 measured ones, mostly in Si, Ge and GaN, by 0.13 eV on average (10% of the gap), while HISS's and r²SCAN's failed it. HSE06's differences within a host missed by 0.14 eV, nearly their own mean size, its only three in oxides were about 0.4 eV too shallow, and no gate oxide or silicon nitride was checked."], "members": [{"member": "(0/-1)", "HSE06": 3.58, "DD-r²SCAN": 4.0, "HISS": 3.75, "r²SCAN": 3.2}, {"member": "(-1/-2)", "HSE06": 5.38, "DD-r²SCAN": 5.9, "HISS": 5.88, "r²SCAN": 4.73}], "agreement": {"margin": 0.03, "all methods": {"on_each_member's_sign": {"agree": 2, "disagree": 0}, "on_each_pair's_order": {"disagree": 0}}, "DD-r²SCAN against HSE06": {"on_each_member's_sign": {"agree": 2, "disagree": 0}, "on_each_pair's_order": {"disagree": 0}, "mean_difference": 0.47, "mean_absolute_difference_as_percent_of_the_mean_size": 10.5, "mean_absolute_difference_in_changes_between_members_as_percent_of_their_mean_size": 5.6}, "HISS against HSE06": {"on_each_member's_sign": {"agree": 2, "disagree": 0}, "on_each_pair's_order": {"disagree": 0}, "mean_difference": 0.335, "mean_absolute_difference_as_percent_of_the_mean_size": 7.5, "mean_absolute_difference_in_changes_between_members_as_percent_of_their_mean_size": 18.3}, "r²SCAN against HSE06": {"on_each_member's_sign": {"agree": 2, "disagree": 0}, "on_each_pair's_order": {"disagree": 0}, "mean_difference": -0.515, "mean_absolute_difference_as_percent_of_the_mean_size": 11.5, "mean_absolute_difference_in_changes_between_members_as_percent_of_their_mean_size": 15.0}}}, {"quantity": "the mean of the two charges' relaxation energies, in eV", "methods_and_checks": ["DFT, in supercells of 120 to 224 sites, with the screened hybrid HSE06, r²SCAN with 1/ε∞ of exact exchange (DD-r²SCAN), the middle-range hybrid HISS and plain r²SCAN. Each has its own band edges and its own curves, along the line between the two charges' minima. A small v is a vacancy. These missed their lab check: 20 in HSE06, mostly in GaN, were too large by 0.17 eV on average (53% of their mean), as an offset and not a factor, though changes within a host were good to 28%."], "members": [{"member": "(0/-1)", "HSE06": 0.77, "DD-r²SCAN": 0.82, "HISS": 0.85, "r²SCAN": 0.72}, {"member": "(-1/-2)", "HSE06": 0.75, "DD-r²SCAN": 0.8, "HISS": 0.83, "r²SCAN": 0.69}], "agreement": {"margin": 0.03, "all methods": {"on_each_member's_sign": {"agree": 2, "disagree": 0}, "on_each_pair's_order": {"agree": 0, "disagree": 0}}, "DD-r²SCAN against HSE06": {"on_each_member's_sign": {"agree": 2, "disagree": 0}, "on_each_pair's_order": {"agree": 0, "disagree": 0}, "mean_difference": 0.05, "mean_absolute_difference_as_percent_of_the_mean_size": 6.6, "mean_absolute_difference_in_changes_between_members_as_percent_of_their_mean_size": null}, "HISS against HSE06": {"on_each_member's_sign": {"agree": 2, "disagree": 0}, "on_each_pair's_order": {"agree": 0, "disagree": 0}, "mean_difference": 0.08, "mean_absolute_difference_as_percent_of_the_mean_size": 10.5, "mean_absolute_difference_in_changes_between_members_as_percent_of_their_mean_size": null}, "r²SCAN against HSE06": {"on_each_member's_sign": {"agree": 2, "disagree": 0}, "on_each_pair's_order": {"agree": 0, "disagree": 0}, "mean_difference": -0.055, "mean_absolute_difference_as_percent_of_the_mean_size": 7.2, "mean_absolute_difference_in_changes_between_members_as_percent_of_their_mean_size": null}}}, {"quantity": "the classical barrier to capturing an electron, in eV, where the level is in the gap and the curves give one under 2.5", "methods_and_checks": ["DFT, in supercells of 120 to 224 sites, with the screened hybrid HSE06, r²SCAN with 1/ε∞ of exact exchange (DD-r²SCAN), the middle-range hybrid HISS and plain r²SCAN. Each has its own band edges and its own curves, along the line between the two charges' minima. A small v is a vacancy. These missed their lab check: half of 16 in HSE06 were 0.12 to 2.3 eV where the measured activation energy is under 0.09, so a high one doesn't show that the real capture is slow."], "members": [{"member": "(0/-1)"}, {"member": "(-1/-2)", "HSE06": 0.04, "DD-r²SCAN": 0.02, "HISS": 0.0, "r²SCAN": 0.07}]}]}